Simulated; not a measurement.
{"formula": "SrCu3O4", "space_group": "Cmmm", "property": "effective masses", "method": {"name": "r²SCAN without spin–orbit coupling or phonons, as the bare bands' conductivity masses, averaged over each edge's carriers at 300 K", "program": "The DFT code and BoltzTraP2 26.3.1", "known_error": "We have no test on magnets, whose masses depend strongly on the functional."}, "notes": ["A carrier's mass is the harmonic mean over directions.", "The distance to the next band is the least at one k-point, among the states within 0.1 eV of the edge.", "The moments are held in their order, which a real crystal may have lost at 300 K. Another order, even of nearly the same energy, can halve or double a heavy mass.", "Values are capped at 50 mₑ. A heavier mass is only rough, and the interpolation's noise can make it far too light.", "The remaining notes are on the crystal's structure and ground state.", "r²SCAN can choose the wrong magnetic order, or give one to a crystal that really has none."], "caution": "Some of these results are doubtful; see the notes after them.", "values": {"electron_mass_mₑ": 1.1, "electron_masses_by_direction_mₑ": {"along a": 0.39, "along b": 3.8, "along c": "over 50"}, "electron_density_of_states_mass_mₑ": 5.6, "effective_density_of_conduction_states_at_300_K_per_cm3": 3.3e+20, "distance_to_the_next_conduction_band_of_its_spin_eV": 0.0, "hole_mass_mₑ": 1.0, "hole_masses_by_direction_mₑ": {"along a": 0.59, "along b": 0.86, "along c": "over 50"}, "hole_density_of_states_mass_mₑ": 3.9, "effective_density_of_valence_states_at_300_K_per_cm3": 1.9e+20, "distance_to_the_next_valence_band_of_its_spin_eV": 0.53}, "structure": {"cell": {"a": 5.468, "b": 10.918, "c": 3.559}, "sites": [["Sr", "2a", 0, 0, 0], ["Cu", "2c", 0.5, 0, 0.5], ["Cu", "4j", 0, 0.249, 0.5], ["O", "8q", 0.2525, 0.126, 0.5]], "relaxed_in": "r²SCAN", "starting_structure": "a calculated one, made by putting other elements into a structure from the Materials Project or the Crystallography Open Database and relaxing it with the learned potential PET-OMat"}, "ground_state": {"method": "r²SCAN", "program": "dft", "energy_above_hull_meV_per_atom": 27, "magnetic_order": "antiferromagnetic"}, "notes_on_the_results": {"notes": ["Electrons: 0.39 mₑ along a, 3.80 along b and 64 along c, with a harmonic mean of 1.06. Their density-of-states mass, with all bands and valleys, is 5.57 mₑ. At the edge's own wavevector, the next band of its spin lies 0.28 eV higher. Among the states within 0.1 eV of the edge, that vertical distance falls to zero.", "Holes: 0.59 mₑ along a, 0.86 along b and 1200 along c, with a harmonic mean of 1.05. Their density-of-states mass, with all bands and valleys, is 3.87 mₑ. At the edge's own wavevector, the next band of its spin lies 0.75 eV lower. Among the states within 0.1 eV of the edge, that vertical distance falls to about 0.53 eV.", "The gap of these bands, 0.65 eV, is well under HSE06's, 2.79, but HSE06 can overstate the gaps of such compounds, so either may be the nearer.", "The magnetic cell is twice as large as the crystal's primitive cell. That folds the bands, so the next band can be the same one, brought from another wavevector.", "The remaining notes are on the crystal's structure and ground state.", "Without a U, the gap in r²SCAN of a compound with moments on an open d shell can be several times too narrow."]}, "run_times": {"this_property": ["r²SCAN single point with band energies, 7 runs (16 atoms, 240 k-points, spin-polarised): from 12 s (bands at 2 k-points) to 97 s (bands at 320 k-points) on 16 vCPUs, summing to 5.5 min.", "BoltzTraP2, band interpolation and Boltzmann transport (16 atoms, 8 bands, 831 irreducible k-points): 24 s on 4 vCPUs (Intel Xeon).", "Together these used 89 vCPU-minutes."]}}